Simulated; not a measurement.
{"formula": "PbBiMnO6", "space_group": "P-31c", "property": "band gap", "method": {"name": "HSE06, without phonons or spin–orbit coupling", "program": "dft", "known_error": "In our tests on 44 magnetic insulators of 3d metals, HSE06 missed the measured gap, mostly an edge of absorption, by 0.7 eV on average, and was usually too wide."}, "notes": ["Whether the gap is direct is judged in the zone of the magnetic cell, which is twice as large as the crystal's primitive cell and folds its bands.", "Spin–orbit coupling, which is left out, may narrow or close this gap.", "In our tests on 266 insulators with bismuth, it took 0.45 eV off the gap in the median, and up to 1.7.", "HSE06 can hold up moments and open a false gap in a compound that is really a metal, as many with one d electron or a mixed valence are.", "HSE06 with spin–orbit coupling isn't set up here for magnets.", "The remaining notes are on the crystal's structure and ground state.", "Without a U, r²SCAN can turn an insulating oxide or halide with moments into a metal.", "r²SCAN can give a metal moments that are too large, or that the real one lacks, and can choose the wrong order."], "values": {"band_gap_eV": 0.2, "gap_type": "direct", "least_direct_gap_eV": 0.2, "band_gap_with_spin_orbit_eV": null}, "structure": {"cell": {"a": 5.293, "c": 9.676}, "sites": [["Pb", "2b", 0, 0, 0], ["Bi", "2c", "1/3", "2/3", 0.25], ["Mn", "2d", "2/3", "1/3", 0.25], ["O", "12i", 0.0302, 0.3819, 0.6381]], "relaxed_in": "r²SCAN", "starting_structure": "a calculated one from the Alexandria database"}, "ground_state": {"method": "r²SCAN", "program": "dft", "energy_above_hull_meV_per_atom": 110, "band_gap_eV": 0.0, "band_gap_with_spin_orbit_eV": 0.0, "magnetic_order": "antiferromagnetic"}, "run_times": {"this_property": ["HSE06 single point with band energies, 3 runs (36 atoms, 45 k-points, spin-polarised): from 3.2 min (bands at 7 k-points) to 3.7 min (bands at 18 k-points) on 32 vCPUs (Intel Xeon), summing to 10 min.", "PBEsol+U single point, 6 runs (36 atoms, 6 k-points, spin-polarised): 14 to 22 s each on 4 vCPUs (Intel Xeon), summing to 1.8 min.", "PBEsol+U search for the lowest filling of the orbitals (36 atoms, 6 k-points, spin-polarised, light settings): 22 s on 4 vCPUs (Intel Xeon).", "Together these used 5.7 vCPU-hours."]}}